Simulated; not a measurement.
{"formula": "Mg2TiO4", "space_group": "Pbam", "property": "band gap under pressure", "method": {"name": "r²SCAN, from cells of slightly less and more volume with the shape and atoms relaxed, at 0 K", "program": "dft", "known_error": "In our tests of r²SCAN on nine mostly stiff crystals without moments, the gap's dE/d ln V was on average 1.0 eV from the measured one and its dE/dP 7 meV per GPa, though a soft crystal's error per GPa can be many times that."}, "notes": ["The remaining notes are on the crystal's structure and ground state.", "In a wide-gap oxide of Ti, V, Nb, Ta, Mo or W, the gap in r²SCAN is typically 0 to 15% below the measured edge of absorption, by our tests."], "caution": "The crystal's structure or ground state is in some doubt; see the notes after the results.", "values": {"gap_slope_with_pressure_meV_per_GPa": 7.1, "gap_slope_with_log_volume_eV": -1.12, "least_direct_gap_slope_with_log_volume_eV": -1.12, "hydrostatic_bulk_modulus_GPa": 159}, "measured": ["Measured on Mg2TiO4 (cubic inverse spinel, Fd-3m): bulk modulus 148 GPa (powder, 300 K, high-pressure XRD).", "Measured on Mg2TiO4 (alloy, Fd-3m): bulk modulus 175 GPa (synchrotron XRD in diamond-anvil cell to 14.9 GPa).", "Measured on Mg2TiO4 (cubic inverse spinel, Fd-3m): bulk modulus 152 GPa (ultrasonic measurements)."], "structure": {"cell": {"a": 5.089, "b": 9.532, "c": 2.941}, "sites": [["Mg", "4g", 0.0209, 0.2903, 0], ["Ti", "2b", 0, 0, 0.5], ["O", "4g", 0.2095, 0.0786, 0], ["O", "4h", 0.206, 0.8245, 0.5]], "relaxed_in": "r²SCAN", "starting_structure": "a calculated one from the Alexandria database"}, "ground_state": {"method": "r²SCAN", "program": "dft", "energy_above_hull_meV_per_atom": 67, "band_gap_eV": 3.02, "magnetic_order": "none"}, "notes_on_the_results": {"notes": ["With 2% less and more volume (steps of 0.02 in ln V), and the shape and atoms relaxed, the pressure changes by +3.27 and −3.08 GPa, which is a bulk modulus of 159 GPa. Each 1% of volume changes a by 0.36%, b by 0.36% and c by 0.28%.", "The r²SCAN gap changes by +22 meV when squeezed and by −23 meV when stretched, so dE/d ln V is −1.12 eV and dE/dP is 7.1 meV per GPa.", "The gap stays direct, so the least direct gap has nearly the same slope.", "The remaining notes are on the crystal's structure and ground state.", "Another structure of this formula, one from the Materials Project in space group P4_122, lies 62 meV per atom below the crystal."]}, "run_times": {"this_property": ["r²SCAN relaxation in a fixed cell, 6 runs (14 atoms, 270 k-points): from 6 s (1 step) to 11 s (4 steps) on 16 vCPUs (AMD EPYC), summing to 53 s.", "r²SCAN single point with band energies, 3 runs (14 atoms, 64 k-points): from 8 s (bands at 44 k-points) to 10 s (bands at 72 k-points) on 4 vCPUs (Intel Xeon), summing to 27 s.", "Together these used 16 vCPU-minutes."]}}